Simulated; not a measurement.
{"property": "adsorption energy", "adsorbate": "Hthd", "adsorbate_name": "2,2,6,6-tetramethyl-3,5-heptanedione (enol)", "adsorbate_formula": "C11H20O2", "surface": "bare Cu₂O(111)", "series": ["Adsorption of the β-diketones on bare Cu₂O(111), changing the end groups"], "definition": "The energy of the slab with one adsorbate, less those of the relaxed clean slab and the free adsorbate, so that a negative one means binding. It has no zero-point, thermal or spin–orbit term.", "method": "Plane-wave PAW DFT, with a dipole correction and Gaussian smearing of 0.01 eV, extrapolated to none. r²SCAN+rVV10 relaxed the slabs at a cutoff of 570 eV with the Γ point. rev-vdW-DF2, RPBE-D3, HSE06-D3 and ωB97M-V are self-consistent single points on those structures, at 510 eV (570 for ωB97M-V). D3 is the dftd3 library's, with zero damping for RPBE and Becke–Johnson damping for HSE06. The free adsorbate is in a box, at Γ, relaxed from a conformer that the learned potential OrbMol chose. The DFT code's cutoffs are the middle of a smooth edge, and its single points have its search for lower electronic states. The slab's runs have no spin, and that with the adsorbate was tested for a magnetic state.", "slab": "The slab was cut from the bulk crystal, with 4 trilayers, of which the lowest 2 are held. Its back is bare and relaxed. Its cell has 32 O and 64 Cu, and one adsorbate on one side, which is 0.81 per nm².", "search": "The learned potential PET-MAD with D3 and another learned potential proposed poses from 240 starts and 48 further moves. DFT took a few steps in 10 trials, and went on to relax 4. The search was for the whole molecule, and didn't look for its reactions, whose products may lie much lower. Starts were put in contact, so a barrier may lie between the gas and a structure here.", "known_errors": "Against 25 measured energies of small molecules on bare MgO, TiO₂ and ZnO, r²SCAN+rVV10 passed our check. It missed them by 0.12 eV on average (20% of their mean), always binding too strongly, and changes between like cases by 0.08 eV (23%). The other methods' errors in the energies were 9% in rev-vdW-DF2, 17% in RPBE-D3, 24% in HSE06-D3 and 19% in ωB97M-V. In 76 adsorptions of molecules on silicon and, less often, its oxide and nitride, mostly weak ones, the mean differences from our values corrected to CCSD(T) were 8% (0.05 eV) for r²SCAN+rVV10, 10% for rev-vdW-DF2, 12% for ωB97M-V, 15% for RPBE-D3 and 17% for HSE06-D3. In 70 random cases, two searches that were at least as thorough as this one differed by over 0.05 eV in five (by up to 1.2 eV, or about 50%), and in a sixth only one of them found a minimum with the molecule whole. So a lower structure is missed in a few per cent or more. In 25 cases, 1.3 to 2 times the area moved the energy by 0.02 eV on average (1%), and 0.19 at most. In 27 cases on nine crystalline faces, a slab half as thick again moved it by 0.01 eV on average (1%) and 0.08 at most, but on rutile TiO₂(110) the thickness moved it by up to 0.3 eV (12%).", "notes": ["This is the stoichiometric face, whose singly bonded Cu have sunk sideways, 1.6 Å from their sites, and move easily. A face without them may be more stable, and wasn't tried.", "Relaxed again without the adsorbate, the slab ended 0.12 eV below its first form in r²SCAN+rVV10, and the energies count from that lower one. The search was then made again on the lowered slab, and its counts are of that second one."], "adsorption_energy_eV": {"r²SCAN+rVV10": -1.6, "rev-vdW-DF2": -1.2, "RPBE-D3": -1.53, "HSE06-D3": -1.64, "ωB97M-V": -1.63}, "agreement": "The 5 functionals agree on the sign. They span 0.44 eV, or 27% of r²SCAN+rVV10's value.", "lower_product_from_another_start": {"about": "So in r²SCAN+rVV10 the whole adsorbate is at best metastable. The barrier to this wasn't calculated and may be high, and other products may lie lower.", "binding": "It is split into C11H19O2 (bonded to the surface's Cu) and H (bonded to the surface's O). Within the adsorbate 1 O–H bond opened.", "energy_from_the_same_zero_eV": {"r²SCAN+rVV10": -1.79, "rev-vdW-DF2": -1.38, "RPBE-D3": -1.65, "HSE06-D3": -2.15, "ωB97M-V": -2.4}}, "log10_of_the_desorption_rate_per_s": {"about": "Only an estimate, which takes the binding energy for the barrier. Its prefactor of 1e16 per second is assumed, and could be off by two or three powers of ten. Each 0.1 eV of error in the energy is about another, and r²SCAN+rVV10 mostly binds too strongly, so the true rate is probably higher, and may lie outside the range. A reaction may come first.", "150 °C": {"r²SCAN+rVV10": -3, "range_over_the_functionals": [-4, 2]}, "300 °C": {"r²SCAN+rVV10": 2, "range_over_the_functionals": [2, 5]}}, "in_r²SCAN+rVV10": {"geometry": {"about": "A bond here is a distance within 0.4 Å of the sum of two covalent radii, or 0.3 Å with H.", "binding": "1 of its O is bonded to 1 Cu of the surface.", "bonds_to_the_surface": {"adsorbate O (which had bonds to 1 C) to surface Cu (which had bonds to 1 O)": {"ang": [1.92], "bond_index_ICOBI": [0.25]}}, "height_of_its_lowest_O_over_the_outermost_O_ang": 1.4, "its_most_changed_bonds_free_and_adsorbed_ang": {"O–H": [[1.03, 0.996]], "C–O": [[1.252, 1.277], [1.316, 1.318]], "C–C": [[1.431, 1.416], [1.537, 1.545], [1.528, 1.523], [1.526, 1.522]]}, "largest_move_in_the_slab_but_for_H_ang": {"Cu": 0.75}, "shortest_distance_to_its_periodic_images_ang": 3.65}, "parts_of_the_energy_eV": {"straining_the_slab": 0.44, "straining_the_adsorbate": 0.12, "between_its_periodic_images_without_the_slab": -0.02, "joining_the_two_in_those_shapes": -2.14}, "rVV10's_term_within_the_whole_eV": -0.76, "bader_charges_e": {"net_on_the_adsorbate's_atoms": -0.02, "at_its_closest_bonds_before_and_after": {"adsorbate O (which had bonds to 1 C)": [-1.19, -1.22], "surface Cu (which had bonds to 1 O)": [0.33, 0.62]}}, "dipole_of_the_free_adsorbate_debye": 2.77, "shift_of_the_vacuum_level_on_adsorption_eV": -1.28, "other_relaxed_structures": [{"binding": "1 of its O is bonded to 1 Cu of the surface. It donates 1 hydrogen bond.", "closest_bonds": ["adsorbate O (which had bonds to 1 C) to surface Cu (which had bonds to 1 O), 1.89 Å"], "energy_from_the_same_zero_eV": -1.56}], "structure": {"about": "In Å, from the slab's nearest atom, with z along the outward normal.", "cell_ang": [[11.965, 0.0, 0.0], [-5.982, 10.362, 0.0], [0.0, 0.0, 33.0]], "adsorbate": ["C -0.99 0.95 4.76", "C -1.25 0.87 3.25", "C -0.37 1.90 2.55", "C -2.73 1.17 2.97", "C -0.91 -0.53 2.76", "O -0.10 -0.69 1.79", "C -1.49 -1.65 3.40", "C -1.19 -2.95 3.04", "O -0.25 -3.22 2.16", "C -1.92 -4.18 3.53", "C -2.80 -4.65 2.35", "C -2.81 -3.89 4.73", "C -0.90 -5.28 3.87", "H -1.65 0.28 5.33", "H -1.18 1.97 5.10", "H 0.04 0.69 5.00", "H -0.52 1.88 1.47", "H 0.69 1.73 2.74", "H -0.63 2.91 2.88", "H -3.39 0.46 3.47", "H -2.95 1.12 1.90", "H -2.98 2.18 3.31", "H -2.22 -1.48 4.17", "H 0.08 -2.35 1.81", "H -2.17 -4.90 1.48", "H -3.35 -5.54 2.64", "H -3.51 -3.88 2.05", "H -3.28 -4.81 5.05", "H -2.23 -3.50 5.57", "H -3.60 -3.17 4.49", "H -1.44 -6.17 4.20", "H -0.23 -4.96 4.67", "H -0.31 -5.55 3.00"], "nearest_atoms_of_the_slab": ["Cu 0.00 0.00 0.00", "Cu -1.46 3.26 -0.30", "Cu -2.71 0.17 -0.39", "O 0.33 -3.21 -0.65", "O -2.78 2.01 -0.62", "Cu -1.32 -2.34 -0.47", "O -0.18 4.35 0.39", "O 0.18 -6.65 0.51", "Cu 1.71 -2.00 -0.40", "Cu -3.81 -4.32 -0.76", "Cu -1.38 -7.19 -0.22", "Cu 0.36 -5.00 -0.22", "O -2.79 -1.53 0.25", "Cu -4.33 2.90 -0.17", "Cu 1.34 3.65 -0.30", "Cu -4.42 -2.03 -0.30", "O 2.83 -0.80 0.39", "Cu -6.15 -4.32 -0.21", "O 0.28 0.58 -1.77", "O -3.10 -7.68 -0.65", "O -2.62 -4.77 -2.16", "Cu 2.89 0.90 -0.18"]}}, "orbital_levels_from_the_vacuum_eV": {"about": "A thin slab's edges differ from a thick crystal's, and may be those of either face. An empty level within 1.2 eV of the vacuum is left out.", "r²SCAN+rVV10": {"free_adsorbate": {"highest_filled": -6.02, "lowest_empty": -1.98}, "clean_slab_on_the_mesh": {"highest_filled": -5.03, "lowest_empty": -4.17}, "with_the_adsorbate_on_the_mesh": {"highest_filled": -3.75, "lowest_empty": -2.84, "shares_of_those_on_the_adsorbate": [0.0, 0.02]}}, "HSE06": {"free_adsorbate": {"highest_filled": -6.54, "lowest_empty": -1.61}, "clean_slab_on_the_mesh": {"highest_filled": -5.62, "lowest_empty": -3.61}, "with_the_adsorbate_on_the_mesh": {"highest_filled": -4.38, "lowest_empty": -2.32, "shares_of_those_on_the_adsorbate": [0.0, 0.04]}}}, "runs_below": "They are those on the slab with its adsorbate, and any that ran out of memory. The references' had like inputs, and are left out with their warnings. The first steps were stopped after six on purpose, which the DFT code can call a failure.", "run_times": ["relaxations with a learned potential, and not DFT, 2 runs (129 atoms): 49 to 52 s each on one shared H100.", "search for poses with the learned potential PET-MAD-S 1.6.0 and D3, 2 runs (129 atoms): 1,845 to 2,286 s each on 16 vCPUs (AMD EPYC).", "r²SCAN+rVV10 first steps from several poses in the DFT code, 7 runs (129 atoms): 220 to 1,158 s each on 8 vCPUs (AMD EPYC, Intel Xeon).", "r²SCAN+rVV10 relaxation, 9 runs (129 atoms): 298 to 1,286 s each on 8 vCPUs (AMD EPYC, Intel Xeon).", "r²SCAN+rVV10 single point, 4 runs (129 atoms): 640 to 1,602 s each on 8 vCPUs (AMD EPYC, Intel Xeon).", "run in the DFT code that needed more memory, 5 runs: 314 to 1,695 s each on 8 vCPUs (AMD EPYC, Intel Xeon).", "r²SCAN+rVV10 single point, 2 runs (129 atoms): 280 to 709 s each on 16 vCPUs (Intel Xeon).", "rev-vdW-DF2 and RPBE single points, 2 runs (129 atoms): 218 to 236 s each on 8 vCPUs (Intel Xeon).", "HSE06 single point, 2 runs (129 atoms): 881 to 2,555 s each on 8 vCPUs (AMD EPYC, Intel Xeon).", "ωB97M-V single point, 2 runs (129 atoms): 1,509 to 2,152 s each on 16 vCPUs (AMD EPYC, Intel Xeon)."]}